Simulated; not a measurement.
{"material": "amorphous SiO₂/largely crystalline HfO₂ with an oxide layer of Cs, at 3.6×10¹⁴ cations/cm²", "family": "thinner and thicker dipole layers between amorphous silica and largely crystalline hafnia", "design": {"dopant": "Cs", "codopant": null, "share": 50, "cations": 4}, "added_cations_1e14_per_cm2": {"Cs": 3.63}, "method": "Learned potentials made this structure. NEP89 quenched the two films, and PET-MAD relaxed them, and then, with every mass set to 25 u, melted the middle of the stack at 5000 K, held it at 3200 K for 4.5 ps, cooled it to 1400 K in 9 ps and then to 100 K, and relaxed it. r²SCAN at 500 eV (PAW, Γ point, dipole correction) then relaxed it for up to 12 steps, towards 0.12 eV/Å. Atoms tagged 0 stayed where the potentials put them, and those tagged 2 moved as one body. The undoped stacks' and crystalline oxides' values were calculated beforehand in the DFT code, with the same PAW files. A threshold shift is the vacuum step of a blank, which is the same stack with a layer of HfO₂, less this stack's. The blank's layer has as many cations as this one. What HSE06 adds to the blank is taken from a blank with eight. No cell was tested for whether bonds still join the silica to the hafnia.", "check_against_measurements": "At this dose the method failed its check. With La, Al and Y, mean shifts from the blank were 0.165 V off, where predicting no shift gives 0.166, though the three came out in the measured order. From the stack with no layer, which wasn't the check's zero, they were 0.05 V off. The measured values were interpolated or scaled from other doses, and the other elements and quantities are unchecked at this one. No measured shift was compared for Cs.", "limits": "There is no silicon channel, gate metal or fixed charge, and the layer was put at the interface by hand. The potentials have no explicit long-range electrostatics. PET-MAD's energies favour large dipoles more than r²SCAN's do, so it probably exaggerates differences between layers. The slab's free faces can set its gap. The melt's height is fixed by an assumed volume for each oxide, which the added thickness mostly repeats.", "note": "This is one small glass. Its step scatters from glass to glass by 0.6 to 1.2 V, depending on the layer, so only the mean of many is a prediction. A state's shares are as the DFT code divides it among the atoms, and another division would give other shares.", "zero_of_the_shifts": "The blank only adds HfO₂ to HfO₂, which should shift nothing, yet its vacuum step lies 0.21 ± 0.05 V from that of the stack with no layer, for an unknown cause. So the zero of these shifts is unsure by about that much, and those from the blank were mostly more negative than the measured ones.", "threshold_shift_of_all_cells_V": {"mean": -1.535, "standard_error": 0.116, "cells": 126, "mean_from_the_stack_with_no_layer": -1.317}, "r2SCAN": {"vacuum_step_hafnia_less_silica_eV": 2.909, "slab_gap_eV": 1.265, "highest_filled_state_shares": {"Si": 0.0, "O": 0.95, "Hf": 0.05, "Cs": 0.0}, "lowest_empty_state_shares": {"Si": 0.28, "O": 0.71, "Hf": 0.0, "Cs": 0.01}, "threshold_shift_V": -4.716, "largest_force_left_eV_per_angstrom": 1.187, "dopants": {"Cs": {"effective_coordination_number": 4.37, "oxygen_bond_angstrom": 2.999, "share_of_its_oxygens_on_Si": 0.25, "share_of_its_oxygens_on_Hf": 0.75}}, "Si_O_Si_bridges": 48, "oxygens_on_one_Si": 0, "O_O_bonds": 0}, "structure_from_the_learned_potentials": {"cell_angstrom": [10.5, 10.5, 29.0], "elements": "Si O O Si O O Si O O O O O O O O O O O Si Si O Si O O O O Si Si O O Si O O Si Si O Si O Si Si O O O O Si Si O O O O O O O Si Si O O O Si Si Si O O Si O O O Si O O O Si O Hf Hf O Hf O O O Hf O O Hf O O O O O O Hf Hf Hf O O O O Hf O Hf Hf O O Hf Hf O O Hf O Hf Hf O Hf O Hf O Hf O O O O O Hf O O Hf O O O Hf O O O O O O O O O O O Hf O Hf Cs O Cs Cs O Cs", "tags": "110110010111001001101111011001000100010100000111100100100011011010001010111222122112212221121211222211121221122221121111221122121121211221221112111111", "positions_angstrom": [[4.379, 9.817, 11.676], [3.412, 6.829, 9.92], [6.627, 9.704, 5.631], [9.734, 0.989, 11.24], [7.403, 6.523, 12.254], [6.718, 4.893, 7.825], [4.509, 2.993, 8.538], [5.888, 2.898, 9.393], [7.6, 8.615, 7.923], [0.54, 0.794, 12.244], [4.95, 5.846, 11.725], [7.111, 9.704, 10.225], [5.556, 5.339, 5.487], [1.045, 4.351, 6.148], [4.391, 9.837, 10.08], [8.348, 3.036, 8.488], [1.243, 9.675, 5.762], [7.205, 4.779, 10.434], [0.835, 6.392, 11.266], [0.204, 8.68, 6.538], [3.999, 8.304, 12.13], [7.361, 10.077, 11.772], [3.278, 0.436, 12.175], [0.868, 7.773, 10.387], [4.457, 6.346, 7.607], [8.251, 0.931, 11.903], [3.656, 6.842, 11.504], [7.862, 9.688, 6.708], [9.864, 2.401, 6.451], [0.719, 4.887, 10.568], [4.021, 10.445, 8.647], [7.293, 3.114, 6.04], [2.915, 6.08, 5.514], [0.79, 3.295, 10.095], [3.371, 5.82, 8.67], [4.822, 3.277, 6.958], [7.117, 3.914, 9.068], [9.806, 10.181, 10.243], [1.555, 5.878, 6.404], [6.426, 6.069, 11.042], [3.652, 4.265, 9.087], [3.831, 10.454, 5.527], [1.917, 5.953, 7.985], [3.85, 1.557, 8.737], [6.113, 4.17, 6.486], [1.926, 0.87, 11.365], [6.232, 7.226, 9.905], [10.054, 6.7, 12.258], [5.824, 10.225, 12.335], [1.891, 1.73, 6.38], [5.171, 9.845, 7.666], [2.01, 2.425, 10.835], [8.015, 0.734, 7.196], [0.844, 2.901, 6.884], [8.674, 7.449, 11.848], [9.223, 9.119, 6.03], [2.683, 10.059, 7.812], [0.941, 3.118, 8.498], [0.552, 9.232, 9.699], [7.387, 8.308, 9.46], [2.395, 0.167, 6.325], [2.238, 6.332, 12.134], [8.261, 8.898, 12.501], [8.362, 2.306, 7.017], [1.768, 10.247, 10.188], [4.749, 7.971, 5.608], [0.517, 7.113, 6.146], [4.431, 6.442, 5.993], [8.688, 7.626, 10.217], [0.293, 8.938, 8.145], [9.957, 2.47, 10.6], [5.069, 9.499, 6.067], [2.342, 0.288, 19.671], [6.532, 1.948, 19.407], [6.507, 2.782, 16.293], [3.714, 9.048, 21.693], [4.831, 7.3, 21.982], [6.196, 0.297, 23.454], [10.426, 7.289, 19.836], [3.712, 5.554, 21.694], [4.829, 0.299, 21.979], [4.69, 3.665, 16.176], [10.343, 0.306, 19.903], [7.495, 9.042, 23.083], [3.714, 2.051, 21.692], [8.008, 4.153, 16.428], [8.964, 5.546, 21.694], [6.24, 2.043, 21.496], [8.639, 0.293, 23.505], [7.787, 9.436, 17.637], [9.145, 0.264, 18.258], [2.246, 9.047, 23.087], [1.111, 5.572, 19.301], [3.39, 3.801, 23.506], [10.48, 5.131, 17.683], [5.06, 3.703, 19.737], [8.639, 3.791, 23.503], [4.828, 3.802, 21.98], [8.644, 7.295, 23.511], [7.491, 2.042, 23.08], [3.808, 0.246, 18.314], [7.579, 7.186, 19.168], [2.819, 2.026, 17.83], [2.243, 2.049, 23.082], [3.823, 7.318, 18.301], [0.947, 3.8, 23.456], [8.965, 9.042, 21.693], [1.143, 8.992, 19.325], [5.224, 5.712, 17.905], [10.083, 7.294, 21.985], [10.079, 3.794, 21.98], [0.994, 9.038, 21.502], [7.494, 5.544, 23.083], [5.401, 1.658, 17.75], [6.654, 8.98, 19.264], [3.395, 7.302, 23.513], [1.305, 2.088, 19.374], [7.667, 0.282, 19.764], [10.444, 2.031, 17.821], [0.013, 9.399, 17.748], [6.242, 9.041, 21.498], [6.202, 7.295, 23.456], [3.885, 3.954, 18.032], [10.3, 3.756, 19.878], [6.197, 3.798, 23.454], [2.243, 5.55, 23.086], [2.312, 3.857, 19.494], [0.99, 2.043, 21.498], [2.697, 9.033, 17.818], [9.158, 3.663, 18.032], [6.241, 5.545, 21.498], [6.613, 1.734, 14.748], [0.992, 5.543, 21.5], [7.898, 1.895, 17.737], [5.135, 9.009, 17.915], [3.389, 0.301, 23.504], [8.963, 2.042, 21.69], [5.086, 7.307, 19.91], [0.952, 7.294, 23.461], [0.948, 0.299, 23.455], [5.081, 0.338, 19.881], [6.471, 5.619, 19.436], [2.383, 7.264, 19.642], [10.079, 0.294, 21.98], [9.15, 7.211, 16.447], [7.579, 3.891, 19.315], [1.377, 3.418, 15.529], [6.216, 9.462, 15.338], [2.698, 5.625, 17.707], [5.104, 2.97, 12.906]]}, "structure_after_r2SCAN": {"cell_angstrom": [10.5, 10.5, 29.0], "elements": "Si O O Si O O Si O O O O O O O O O O O Si Si O Si O O O O Si Si O O Si O O Si Si O Si O Si Si O O O O Si Si O O O O O O O Si Si O O O Si Si Si O O Si O O O Si O O O Si O Hf Hf O Hf O O O Hf O O Hf O O O O O O Hf Hf Hf O O O O Hf O Hf Hf O O Hf Hf O O Hf O Hf Hf O Hf O Hf O Hf O O O O O Hf O O Hf O O O Hf O O O O O O O O O O O Hf O Hf Cs O Cs Cs O Cs", "tags": "110110010111001001101111011001000100010100000111100100100011011010001010111222122112212221121211222211121221122221121111221122121121211221221112111111", "positions_angstrom": [[4.431, 9.814, 11.695], [3.424, 6.828, 9.907], [6.627, 9.704, 5.631], [9.76, 0.965, 11.254], [7.421, 6.511, 12.236], [6.718, 4.893, 7.825], [4.509, 2.993, 8.538], [5.897, 2.89, 9.361], [7.6, 8.615, 7.923], [0.574, 0.759, 12.228], [4.969, 5.811, 11.693], [7.178, 9.628, 10.389], [5.556, 5.339, 5.487], [1.045, 4.351, 6.148], [4.431, 9.869, 10.08], [8.348, 3.036, 8.488], [1.243, 9.675, 5.762], [7.236, 4.773, 10.42], [0.878, 6.354, 11.251], [0.204, 8.68, 6.538], [4.026, 8.285, 12.085], [7.436, 10.016, 11.986], [3.301, 0.408, 12.183], [0.888, 7.753, 10.384], [4.457, 6.346, 7.607], [8.286, 0.919, 11.91], [3.684, 6.818, 11.5], [7.862, 9.688, 6.708], [9.864, 2.401, 6.451], [0.769, 4.861, 10.527], [4.021, 10.445, 8.647], [7.293, 3.114, 6.04], [2.915, 6.08, 5.514], [0.816, 3.262, 10.111], [3.371, 5.82, 8.67], [4.822, 3.277, 6.958], [7.117, 3.914, 9.068], [9.841, 10.185, 10.213], [1.555, 5.878, 6.404], [6.439, 6.057, 11.032], [3.652, 4.265, 9.087], [3.831, 10.454, 5.527], [1.917, 5.953, 7.985], [3.85, 1.557, 8.737], [6.113, 4.17, 6.486], [1.962, 0.842, 11.37], [6.262, 7.201, 9.876], [10.078, 6.581, 12.218], [5.851, 10.173, 12.402], [1.891, 1.73, 6.38], [5.171, 9.845, 7.666], [2.034, 2.391, 10.814], [8.015, 0.734, 7.196], [0.844, 2.901, 6.884], [8.732, 7.389, 11.813], [9.223, 9.119, 6.03], [2.683, 10.059, 7.812], [0.941, 3.118, 8.498], [0.575, 9.215, 9.714], [7.42, 8.312, 9.496], [2.395, 0.167, 6.325], [2.269, 6.301, 12.115], [8.448, 8.824, 12.508], [8.362, 2.306, 7.017], [1.809, 10.216, 10.177], [4.749, 7.971, 5.608], [0.517, 7.113, 6.146], [4.431, 6.442, 5.993], [8.727, 7.56, 10.174], [0.293, 8.938, 8.145], [9.976, 2.454, 10.605], [5.069, 9.499, 6.067], [3.68, -1.868, 19.793], [7.854, -0.221, 19.53], [7.809, 0.62, 16.367], [5.06, 6.884, 21.824], [6.177, 5.135, 22.113], [7.542, -1.868, 23.585], [11.762, 5.119, 19.929], [5.058, 3.389, 21.825], [6.175, -1.866, 22.11], [6.03, 1.577, 16.312], [11.684, -1.848, 20.013], [8.84, 6.878, 23.214], [5.06, -0.114, 21.823], [9.252, 2.015, 16.526], [10.31, 3.381, 21.825], [7.586, -0.122, 21.627], [9.984, -1.872, 23.636], [9.078, 7.318, 17.734], [10.476, -1.887, 18.382], [3.592, 6.882, 23.218], [2.429, 3.425, 19.438], [4.736, 1.636, 23.637], [11.798, 2.938, 17.77], [6.406, 1.507, 19.857], [9.984, 1.627, 23.634], [6.174, 1.637, 22.111], [9.989, 5.13, 23.642], [8.837, -0.122, 23.211], [5.127, -1.919, 18.446], [8.907, 5.03, 19.249], [4.142, -0.115, 17.953], [3.589, -0.116, 23.213], [5.149, 5.162, 18.454], [2.293, 1.635, 23.587], [10.311, 6.878, 21.824], [2.459, 6.822, 19.46], [6.531, 3.531, 18.075], [11.428, 5.13, 22.116], [11.424, 1.63, 22.111], [2.34, 6.873, 21.634], [8.84, 3.379, 23.214], [6.723, -0.528, 17.811], [7.968, 6.829, 19.394], [4.741, 5.137, 23.644], [2.629, -0.075, 19.519], [9.005, -1.864, 19.873], [11.762, -0.124, 17.937], [1.33, 7.249, 17.865], [7.588, 6.876, 21.63], [7.548, 5.13, 23.587], [5.202, 1.804, 18.236], [11.627, 1.588, 19.971], [7.543, 1.633, 23.585], [3.589, 3.385, 23.217], [3.654, 1.702, 19.64], [2.336, -0.122, 21.629], [4.009, 6.866, 17.95], [10.479, 1.494, 18.159], [7.587, 3.38, 21.629], [7.779, -0.092, 14.572], [2.337, 3.378, 21.631], [9.212, -0.262, 17.791], [6.45, 6.844, 18.02], [4.735, -1.864, 23.635], [10.309, -0.123, 21.821], [6.446, 5.168, 20.028], [2.298, 5.129, 23.592], [2.294, -1.866, 23.586], [6.427, -1.826, 19.978], [7.816, 3.471, 19.586], [3.728, 5.1, 19.789], [11.425, -1.871, 22.112], [10.415, 5.074, 16.672], [8.913, 1.727, 19.421], [2.691, 1.264, 15.738], [7.503, 7.566, 15.459], [4.01, 3.462, 17.836], [6.458, 2.712, 13.801]]}, "run_times": ["melt and quench of 2 cells with the learned potential PET-MAD, 64 runs (150 atoms): 2,106 to 4,467 s each on 4 vCPUs (AMD EPYC, Intel Xeon).", "r²SCAN relaxation, 127 runs (150 atoms): 109 to 1,030 s each on 16 vCPUs (AMD EPYC, Intel Xeon).", "HSE06 single point, 4 runs (150 atoms): 405 to 669 s each on 16 vCPUs (AMD EPYC, Intel Xeon)."]}